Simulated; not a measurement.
{"title": "Condensation, on amorphous SiO₂ with 4.1 OH per nm²: first GaMe₃ binds at O–H and loses Me as CH₄; then H₂O replaces the grafted group's Me with OH, releasing CH₄ (twice); and in this step the grafted group loses OH as H₂O to another O–H", "sort": "condensation", "process": "Steps of this sort occur in a film's cross-linking during atomic layer deposition. These molecules and this surface are one of many combinations that were calculated for comparison, and need not be a working process.", "equation": "O–H* + O–Ga(OH)₂* → (O)₂Ga(OH)* + H₂O", "notation": "A star marks what is bound to the surface. The atoms before a grafted atom count the surface's hydrogens that its ligands have taken, and it may be bonded to more. Me is methyl.", "surface": "amorphous SiO₂ with 4.1 OH per nm², carrying the product of O–H* + GaMe₃ → O–GaMe₂* + CH₄, and then of O–GaMe₂* + H₂O → O–GaMe(OH)* + CH₄, and then of O–GaMe(OH)* + H₂O → O–Ga(OH)₂* + CH₄. Its Ga atom is bonded to one O and one OH of the face's own", "molecules": ["GaMe₃, trimethylgallium (TMGa)", "H₂O, water"], "series": [{"series": "on several surfaces: first GaMe₃ binds at X–H and loses Me as CH₄; then H₂O replaces the grafted group's Me with OH, releasing CH₄ (twice); and in this step the grafted group loses OH as H₂O to another X–H", "what_changes": "the surface", "here": "amorphous SiO₂ with 4.1 OH per nm²"}, {"series": "on amorphous SiO₂ with 4.1 OH per nm²: first MMe₃ binds at O–H and loses Me as CH₄; then H₂O replaces the grafted group's Me with OH, releasing CH₄ (twice); and in this step the grafted group loses OH as H₂O to another O–H", "what_changes": "the central atom M", "here": "Ga"}], "method": {"slab": "The slab was cut from a glass that the learned potential PET-MAD-S 1.6 quenched from the melt, and that r²SCAN+rVV10 relaxed to zero stress. Its lower part is held, and the cut bonds there are capped with H or OH. That potential chose which silanols to condense, and annealed the top, and r²SCAN+rVV10 then chose among several forms. This is one patch of 1.5 nm² of one glass, whose sites differ from each other and from other patches'. It has strained small rings, and hollows about 5 Å deep. The first exchange was kept to silanols with another Si's within 3.2 Å, so that a second is in reach. For this record DFT relaxed all but the 34 held atoms of the slab's 105 (GaSi₂₉H₁₃O₆₂), in a periodic cell of 12.05 by 12.04 Å at 91° (1.45 nm²) that is 25 Å high. Any DFT that went into making the slab beforehand, as for its lattice constants, was done in our DFT code, another plane-wave PAW code.", "dft": "Plane-wave PAW DFT in VASP 6.6.1, with a cutoff of 500 eV, the Γ point alone, Gaussian smearing of 0.01 eV and a dipole correction. Each gas is one molecule in a box, at the same cutoff. The PAW datasets are VASP's Ga_d, H_GW, O_GW_new and Si, whose projectors are applied in real space on slabs. Structures were converged on r²SCAN+rVV10's own forces, to 0.03 eV/Å unless a doubt says otherwise, by our optimiser, in which a learned potential only chooses the next point. Each energy is then a single point from a fresh start, with its total moment held at a whole number. Where a closed shell on a slab had orbitals that polarise easily, or a narrow gap, a start with opposed moments was tried too, and a triplet if that won, if the gap was narrow or, in r²SCAN+rVV10, if one atom had filled and empty levels close together. A molecule with a small gap was tried at other total moments. Other methods began from r²SCAN+rVV10's moments, and on a slab kept an open shell's total. The lowest state is given, and that search can miss a lower one. The values in HSE06-D3(BJ), rev-vdW-DF2 and RPBE are such single points on r²SCAN+rVV10's structures, and not those methods' own minima or saddles. RPBE has no dispersion term, so can put a state that dispersion binds, as it does a large adsorbed molecule, far too high. Short launches in RPBE start each run, seed its spins, and print the charges of r²SCAN+rVV10's orbitals, which they then hold still. Their energies and forces, of which VASP can warn, aren't used.", "search": "Paths were searched with the potential PET-MAD (PET-MAD-S 1.6, learned from r²SCAN without spin), with D3(BJ) added. From 6 choices of reacting atoms it relaxed 196 poses with the bonds half made, tried to climb from 32 of them to saddles, and drove the bonds from 20 other starts, and found 52 paths, repeats included. The choices were of these sorts: at an OH bonded to one Ga and one Si, with that group's own hydrogen; at an OH bonded to one Si, with that group's own hydrogen. A second learned potential made 161 further searches for saddles. The path that is given began as the second potential's proposal. 5 of the lowest paths were then tried in DFT. The record gives one that runs downhill from the gas if there is one, and otherwise the lowest, preferring those without side reactions. Each saddle has a negative curvature in DFT, and was followed down on both sides. A lower path, or another reaction altogether, may exist.", "clusters": "A value “on a cluster” is the slab's in HSE06-D3(BJ), plus the named method's less HSE06-D3(BJ)'s on H13GaO5Si3, which is cut from each structure around the reacting atoms, with H on its 10 cut bonds. A gas is its own cluster. Those runs are PySCF's, all-electron and scalar-relativistic (X2C), with density fitting and no counterpoise correction. The functionals are in x2c-TZVPPall with added diffuse functions, and the VV10 and rVV10 terms are evaluated on densities that were converged without them. CCSD(T) is on restricted Hartree–Fock orbitals in x2c-TZVPPall, with a frozen core, and without the empty natural orbitals that MP2 and HSE06 hardly fill. MP2 adds those orbitals and the step to x2c-QZVPPall with diffuse functions, without extrapolating. Whatever the cluster leaves out, such as most of a molecule's binding by dispersion, stays the hybrid's. As a test of the cut, the change from r²SCAN+rVV10 to HSE06-D3(BJ) in the barrier differs by 0.00 eV between cluster and slab, or 1% of that value. In six other cases, ωB97M-V's values on a cluster lay a mean 0.07 eV (6%) from its values on the whole slab in our DFT code, mostly binding more, and 0.19 eV (25%) for one adsorption.", "zero_point_terms": "They are harmonic, from the vibrations of 9 atoms at and around the reacting bonds, with all the others held. Each is for r²SCAN+rVV10's own states, and needn't suit a method whose value is between others. DFT's are from central differences of 0.03 Å, which soften the turning of an X–H, so that a free H₂'s or HF's reads up to about 200i cm⁻¹. "}, "known_errors": ["This sort of step hasn't been checked against measurements. Where 17 of our saddles' energies from the gas were set against experiments, mostly for small molecules on silicon and metals, r²SCAN+rVV10 was off by 0.38 eV on average (70% of their mean size), and too low in 16. On the same structures the error was 0.30 eV (55%) in rev-vdW-DF2, 0.28 eV (51%) in RPBE. These checks, and any counts of repeated searches, are from calculations in our DFT code, another code. On our DFT code's structures for 81 cases, VASP's barriers and energies differed from that code's by a mean 0.016 eV in r²SCAN+rVV10 (1.4% of their mean size), by 0.009 eV or less in HSE06-D3(BJ) and RPBE (under 1%), and by 0.031 eV in rev-vdW-DF2 (3%). In the 38 quickest of 64 cases that were repeated whole, r²SCAN+rVV10's values differed by a median 0.013 eV (1%). But three of those searches ended with another path or site, and had values up to fourfold, or 1.5 eV, apart.", "In 97 random steps of this kind, searched with one potential, a second search with twice the tries found a path more than 0.1 eV lower, or one with no barrier, in 16, where barriers averaged 0.9 eV. Three slower ones hadn't ended, and neither search can find a mechanism that wasn't among its routes.", "In our DFT code, a finer k-mesh moved barriers and reaction energies by under 0.01 eV on average (under 1%), and by 0.17 eV at most.", "Energies are electronic ones, extrapolated to no smearing, with no zero-point, thermal or entropy terms and no spin–orbit coupling. They hold for this slab and coverage, and the slab's size wasn't varied for this case."], "reacting_bonds": {"site_and_mechanism": "at an OH bonded to one Ga and one Si, with that group's own hydrogen", "bonds_to_form": ["H91–O104"], "bonds_to_break": ["O90–H91"], "bonds_free_to_break_or_stay": ["Ga100–O104"]}, "outcome": "One saddle was found on the path. The path's largest rise is from the path's end to the products apart.", "values": [{"quantity": "barrier", "definition": "The energy of the saddle less that of the surface before the step.", "eV": {"r²SCAN+rVV10": 0.4, "CCSD(T) on a cluster": 0.51, "HSE06-D3(BJ)": 0.41, "rev-vdW-DF2": 0.41, "RPBE": 0.48, "ωB97M-V on a cluster": 0.5}, "agreement": "The slab's 3 methods with dispersion span 0.01 eV, or 2% of r²SCAN+rVV10's value.", "zero_point_term_to_add_eV": {"r²SCAN+rVV10": -0.08}}, {"quantity": "reverse barrier", "definition": "The energy of the saddle less that of the path's end.", "eV": {"r²SCAN+rVV10": 0.75, "CCSD(T) on a cluster": 0.87, "HSE06-D3(BJ)": 0.76, "rev-vdW-DF2": 0.71, "RPBE": 0.67, "ωB97M-V on a cluster": 0.85}, "agreement": "The slab's 3 methods with dispersion span 0.05 eV, or 7% of r²SCAN+rVV10's value.", "zero_point_term_to_add_eV": {"r²SCAN+rVV10": -0.13}}, {"quantity": "largest rise", "definition": "Each method's own largest rise from one state to a later one, between the reactants and the products, among the states that it calculated. In r²SCAN+rVV10 it's from the path's end to the products apart.", "eV": {"r²SCAN+rVV10": 1.08, "CCSD(T) on a cluster": 1.05, "HSE06-D3(BJ)": 1.06, "rev-vdW-DF2": 1.01, "RPBE": 0.78, "ωB97M-V on a cluster": 1.05}, "agreement": "The slab's 3 methods with dispersion span 0.07 eV, or 6% of r²SCAN+rVV10's value.", "zero_point_term_to_add_eV": {"r²SCAN+rVV10": -0.12}}, {"quantity": "reaction energy", "definition": "The energy of the products apart less that of the surface before the step. It's negative where the step releases energy. The surface after was relaxed from this path's end, and may not be in its lowest form.", "eV": {"r²SCAN+rVV10": 0.73, "CCSD(T) on a cluster": 0.69, "HSE06-D3(BJ)": 0.7, "rev-vdW-DF2": 0.71, "RPBE": 0.6, "ωB97M-V on a cluster": 0.7}, "agreement": "The slab's 3 methods with dispersion agree on the sign, and span 0.03 eV, or 4% of r²SCAN+rVV10's value. RPBE, without dispersion, has the same sign as r²SCAN+rVV10.", "zero_point_term_to_add_eV": {"r²SCAN+rVV10": -0.07}}, {"quantity": "reaction energy before anything leaves", "definition": "The energy of the path's end less that of the surface before the step.", "eV": {"r²SCAN+rVV10": -0.35, "CCSD(T) on a cluster": -0.36, "HSE06-D3(BJ)": -0.35, "rev-vdW-DF2": -0.3, "RPBE": -0.19, "ωB97M-V on a cluster": -0.35}, "agreement": "The slab's 3 methods with dispersion agree on the sign, and span 0.05 eV, or 14% of r²SCAN+rVV10's value. RPBE, without dispersion, has the same sign as r²SCAN+rVV10.", "zero_point_term_to_add_eV": {"r²SCAN+rVV10": 0.05}}, {"quantity": "desorption energy of what leaves", "definition": "The energy of the products apart less that of the path's end. It includes the surface's relaxation afterwards, and no barrier to it was searched for.", "eV": {"r²SCAN+rVV10": 1.08, "CCSD(T) on a cluster": 1.05, "HSE06-D3(BJ)": 1.06, "rev-vdW-DF2": 1.01, "RPBE": 0.78, "ωB97M-V on a cluster": 1.05}, "agreement": "The slab's 3 methods with dispersion agree on the sign, and span 0.07 eV, or 6% of r²SCAN+rVV10's value. RPBE, without dispersion, has the same sign as r²SCAN+rVV10.", "zero_point_term_to_add_eV": {"r²SCAN+rVV10": -0.12}}], "rate_constants": {"about": "log₁₀ of rates in s⁻¹ over one saddle at one site, by harmonic transition-state theory. Each takes its method's energies, and r²SCAN+rVV10's quantum vibrations of the atoms that the zero-point terms cover, with those under 50 cm⁻¹ raised to that. The spread is that of the methods with dispersion. It isn't the whole error, since tunnelling, other paths, anharmonic motion and the other atoms' entropy are left out. None is given where a barrier is too low for the theory, or from a molecule that the method binds by under 3kT. They haven't been checked against measurements, and aren't rates of growth or etching.", "tables": [{"of": "From the surface before the step over the saddle. The products lie above this saddle, so the whole step can be far slower.", "rates": [{"celsius": 100, "log10_per_second": {"r²SCAN+rVV10": 8.1, "CCSD(T) on a cluster": 6.6, "HSE06-D3(BJ)": 7.9, "rev-vdW-DF2": 7.9, "RPBE": 7.0, "ωB97M-V on a cluster": 6.7}, "spread_in_decades": 1.5}, {"celsius": 200, "log10_per_second": {"r²SCAN+rVV10": 9.0, "CCSD(T) on a cluster": 7.8, "HSE06-D3(BJ)": 8.9, "rev-vdW-DF2": 8.9, "RPBE": 8.1, "ωB97M-V on a cluster": 7.9}, "spread_in_decades": 1.2}, {"celsius": 300, "log10_per_second": {"r²SCAN+rVV10": 9.6, "CCSD(T) on a cluster": 8.6, "HSE06-D3(BJ)": 9.5, "rev-vdW-DF2": 9.5, "RPBE": 8.9, "ωB97M-V on a cluster": 8.7}, "spread_in_decades": 1.0}, {"celsius": 400, "log10_per_second": {"r²SCAN+rVV10": 10.0, "CCSD(T) on a cluster": 9.2, "HSE06-D3(BJ)": 9.9, "rev-vdW-DF2": 9.9, "RPBE": 9.4, "ωB97M-V on a cluster": 9.3}, "spread_in_decades": 0.8}]}, {"of": "Backwards from the path's end over the saddle. The molecule can desorb instead, so this doesn't rank gases by how readily they react.", "rates": [{"celsius": 100, "log10_per_second": {"r²SCAN+rVV10": 4.6, "CCSD(T) on a cluster": 3.0, "HSE06-D3(BJ)": 4.4, "rev-vdW-DF2": 5.1, "RPBE": 5.7, "ωB97M-V on a cluster": 3.2}, "spread_in_decades": 2.1}, {"celsius": 200, "log10_per_second": {"r²SCAN+rVV10": 6.4, "CCSD(T) on a cluster": 5.2, "HSE06-D3(BJ)": 6.3, "rev-vdW-DF2": 6.8, "RPBE": 7.3, "ωB97M-V on a cluster": 5.3}, "spread_in_decades": 1.6}, {"celsius": 300, "log10_per_second": {"r²SCAN+rVV10": 7.6, "CCSD(T) on a cluster": 6.6, "HSE06-D3(BJ)": 7.5, "rev-vdW-DF2": 8.0, "RPBE": 8.3, "ωB97M-V on a cluster": 6.7}, "spread_in_decades": 1.4}, {"celsius": 400, "log10_per_second": {"r²SCAN+rVV10": 8.5, "CCSD(T) on a cluster": 7.6, "HSE06-D3(BJ)": 8.4, "rev-vdW-DF2": 8.8, "RPBE": 9.1, "ωB97M-V on a cluster": 7.7}, "spread_in_decades": 1.2}]}]}, "notes": ["A separate search over sites and conformers found no product of this equation alone that lies more than 0.05 eV below this path's.", "HSE06-D3(BJ)'s exact exchange is on VASP's coarser grid (PRECFOCK = Fast). "], "states": {"about": "All of these are r²SCAN+rVV10's, unless a key names another method. An atom's number is its place in the cell, and a bonded neighbour is any atom within about 1.3 times the sum of the covalent radii, which at a saddle can be a mere contact. Energies count from the surface before the step, with any arriving gas far away. An imaginary wavenumber is from DFT's curvature along a direction that the optimiser's model gave, so its size is roughly a lower limit. Stiff vibrations are the harmonic ones above 1300 cm⁻¹, of the atoms around the reacting bonds alone. A slab's gap and edges are those of the whole thin slab at its k-points, surface states and underside included, so they aren't the material's own. Where a molecule has no bound empty level, its LUMO is a state of its box. The dipole is the whole cell's, and is positive where its positive end is on top. Bader's charges are from VASP's smooth valence density, in basins that critic2 found, and in tests lay up to 0.23 e from those of our DFT code (about 6% of Si's, and 10% of H's). ", "in_order": [{"state": "the surface before the step", "is": "a minimum", "energy_eV": 0.0, "lengths_Å": {"H91–O104": 3.33, "O90–H91": 0.99, "Ga100–O104": 1.8}, "stiff_vibrations_per_cm": [3308, 3813, 3836], "bonded_neighbours_Å": {"O90": "H91 0.99, Si69 1.67, Ga100 1.99", "H91": "O90 0.99", "Ga100": "O104 1.80, O101 1.81, O94 1.81, O90 1.99", "O104": "H105 0.96, Ga100 1.80"}, "bader_charges_e": {"O90": -1.49, "H91": 0.72, "Ga100": 1.93, "O104": -1.27}, "gap_eV": {"r²SCAN+rVV10": 5.9, "HSE06-D3(BJ)": 7.0}, "band_edges_from_the_vacuum_eV": {"r²SCAN+rVV10": {"highest_filled": -7.64, "lowest_empty": -1.74}, "HSE06-D3(BJ)": {"highest_filled": -8.57, "lowest_empty": -1.56}}, "dipole_e_Å": -0.24}, {"state": "the path's start", "is": "a minimum", "energy_eV": 0.01, "lengths_Å": {"H91–O104": 2.38, "O90–H91": 0.99, "Ga100–O104": 1.82}}, {"state": "the saddle", "is": "a saddle", "energy_eV": 0.4, "lengths_Å": {"H91–O104": 1.31, "O90–H91": 1.16, "Ga100–O104": 1.9}, "angles_deg": {"O90–H91–O104": 136, "Ga100–O104–H91": 74}, "imaginary_wavenumber_per_cm": 906, "stiff_vibrations_per_cm": [1861, 3782, 3826], "bonded_neighbours_Å": {"O90": "H91 1.16, Si69 1.63, Ga100 1.92", "H91": "O90 1.16, Ga100 1.99", "Ga100": "O94 1.78, O101 1.79, O104 1.90, O90 1.92, H91 1.99", "O104": "H105 0.97, Ga100 1.90"}, "bader_charges_e": {"O90": -1.47, "H91": 0.65, "Ga100": 1.94, "O104": -1.27}, "gap_eV": {"r²SCAN+rVV10": 6.13, "HSE06-D3(BJ)": 7.27}, "dipole_e_Å": -0.24}, {"state": "the path's end", "is": "a minimum", "energy_eV": -0.35, "lengths_Å": {"H91–O104": 0.98, "O90–H91": 3.06, "Ga100–O104": 2.02}, "stiff_vibrations_per_cm": [1648, 3439, 3640, 3821], "bonded_neighbours_Å": {"O90": "Si69 1.59, Ga100 1.77", "H91": "O104 0.98", "Ga100": "O90 1.77, O94 1.79, O101 1.81, O104 2.02", "O104": "H105 0.97, H91 0.98, Ga100 2.02"}, "bader_charges_e": {"O90": -1.48, "H91": 0.7, "Ga100": 1.96, "O104": -1.31}, "gap_eV": {"r²SCAN+rVV10": 6.01, "HSE06-D3(BJ)": 7.08}, "dipole_e_Å": -0.12}, {"state": "the surface after the step", "is": "a minimum", "stiff_vibrations_per_cm": [3808], "bonded_neighbours_Å": {"O90": "Si69 1.60, Ga100 1.77", "Ga100": "O90 1.77, O94 1.78, O101 1.80, O55 2.32"}, "bader_charges_e": {"O90": -1.43, "Ga100": 1.9}, "gap_eV": {"r²SCAN+rVV10": 5.83, "HSE06-D3(BJ)": 7.04}, "band_edges_from_the_vacuum_eV": {"r²SCAN+rVV10": {"highest_filled": -8.04, "lowest_empty": -2.21}, "HSE06-D3(BJ)": {"highest_filled": -8.97, "lowest_empty": -1.93}}, "dipole_e_Å": -0.49, "other_bonds_since_the_reactants": "O55–Ga100 formed"}, {"state": "the leaving gas", "is": "a molecule of H₂O", "lengths_Å": {"H91–O104": 0.96}, "stiff_vibrations_per_cm": [1629, 3779, 3883], "bonded_neighbours_Å": {"H91": "O104 0.96", "O104": "H91 0.96, H105 0.96"}, "bader_charges_e": {"H91": 0.62, "O104": -1.22}, "homo_lumo_gap_eV": {"r²SCAN+rVV10": 7.2, "HSE06-D3(BJ)": 7.95}}]}, "structures": {"about": "Positions in Å of the reacting groups and the atoms that hold them, with the vacuum along +z. The slab is periodic in its plane, so two bonded atoms may be printed a cell apart. The minima and saddles are r²SCAN+rVV10's.", "the path's start": "Si69 5.80 11.52 14.38; O90 7.13 10.77 15.05; H91 7.84 11.47 15.11; O94 8.49 8.10 14.68; Ga100 8.00 9.25 15.97; O101 6.78 8.32 16.94; O104 9.28 10.35 16.64; H105 10.14 9.90 16.57", "the saddle": "Si69 5.80 11.52 14.37; O90 7.06 10.68 14.98; H91 7.90 11.02 15.71; O94 8.53 8.01 14.78; Ga100 7.59 9.06 15.86; O101 6.37 8.07 16.73; O104 8.61 10.45 16.65; H105 9.56 10.42 16.48", "the path's end": "Si69 5.89 11.47 14.42; O90 7.18 10.76 15.03; H91 9.95 10.82 16.31; O94 8.63 8.08 14.64; Ga100 7.86 9.28 15.72; O101 6.99 8.34 17.00; O104 9.63 9.90 16.46; H105 10.31 9.31 16.09"}, "run_times": ["search for the lowest product with the learned potential PET-MAD and D3(BJ), 4 runs (105 to 114 atoms): 540 to 633 s each on 16 vCPUs (AMD EPYC).", "first guesses at the step's saddles with the learned potential PET-MAD and D3(BJ), 4 runs (105 to 114 atoms): 557 to 732 s each on 16 vCPUs (AMD EPYC, Intel Xeon).", "relaxations with a learned potential, and not DFT, 4 runs (102 to 109 atoms): 13 to 76 s each on one shared H100.", "checks of the proposed structures with the learned potential PET-MAD and D3(BJ), 5 runs (105 to 114 atoms): 49 to 106 s each on 8 vCPUs (AMD EPYC, Intel Xeon).", "search for the step's paths with the learned potential PET-MAD and D3(BJ) (105 atoms): 2,375 s on 16 vCPUs (AMD EPYC).", "searches for saddles and their ends with a learned potential, and not DFT, 3 runs (105 atoms): 20 to 79 s each on one shared H100.", "single points of a molecule or a capped cluster in HSE06-D3(BJ), ωB97M-V, r²SCAN+rVV10, in a triple-zeta basis, in PySCF, 5 runs (3 to 22 atoms): 11 to 251 s each on 8 vCPUs (Intel Xeon).", "CCSD(T) of a molecule or a capped cluster in a triple-zeta basis, with MP2 in a quadruple-zeta one, in PySCF, 4 runs (19 to 22 atoms): 809 to 1,847 s each on 16 vCPUs (AMD EPYC, Intel Xeon).", "CCSD(T) of a molecule or a capped cluster in a triple-zeta basis, with MP2 in a quadruple-zeta one, in PySCF (3 atoms): 8 s on 8 vCPUs (Intel Xeon)."]}